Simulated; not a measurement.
{"formula": "CuAs2", "space_group": "P2_1/c", "property": "spin–orbit splittings at the band edges", "method": {"name": "r²SCAN with spin–orbit coupling", "program": "dft", "known_error": "In our tests on 11 semiconductors with no atom heavier than tellurium, r²SCAN's split-off energies were typically 5% under the measured ones (in Carrier and Wei, arXiv:cond-mat/0403409), while its gaps are usually too narrow, and its spin splittings have had only one test against measurement (Sakano et al., arXiv:1205.3005)."}, "notes": ["The bands, and so the gap, were made self-consistent with spin–orbit coupling, with no atom moved.", "The crystal has an inversion, which with time reversal keeps every level twofold, so no band's spins are split.", "Coordinates of k are in the reciprocal axes of the conventional cell."], "values": {"r²SCAN_gap_without_the_coupling_eV": 0.63, "r²SCAN_gap_with_the_coupling_eV": 0.63, "valence_top_at": "near k = (0.17, 0.38, −0.02)", "conduction_bottom_at": "near k = (0.37, 0.44, 0.28)", "valence_spin_splitting_meV": 0, "valence_spin_splitting_coefficient_α_eV_Å": 0, "conduction_spin_splitting_meV": 0, "conduction_spin_splitting_coefficient_α_eV_Å": 0}, "structure": {"cell": {"a": 6.069, "b": 5.156, "c": 8.036, "beta": 112.06}, "sites": [["Cu", "4e", 0.1483, 0.0146, 0.431], ["As", "4e", 0.2237, 0.7162, 0.6983], ["As", "4e", 0.4013, 0.1325, 0.077]], "relaxed_in": "r²SCAN", "starting_structure": "a calculated one from the Alexandria database"}, "ground_state": {"method": "r²SCAN", "program": "dft", "energy_above_hull_meV_per_atom": 4, "magnetic_order": "none"}, "notes_on_the_results": {"notes": ["Without the coupling, neither edge is a threefold level that lies clear of the other bands, so no split-off energy is given.", "The remaining notes are on the crystal's structure and ground state.", "At its size, the gap in r²SCAN is typically 20 to 40% too narrow, by our tests, and can be under half the real one."]}, "run_times": {"this_property": ["r²SCAN+SOC single point with band energies (12 atoms, 72 k-points, with a search for the band edges over many further k-points): 21 s on 16 vCPUs (AMD EPYC)."]}}